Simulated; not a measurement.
{"material": "amorphous HfO₂", "defect": "Ca in place of Hf", "method": "These results are calculated by density functional theory, in the hybrid HSE06 unless a key names another functional. The film is modelled by 6 periodic cells, with no surface, which were chosen from 12 for a low energy and a wide gap. First the learned potential PET-MAD-S 1.6 quenched them from the melt at about 70 K/ps, with springs to keep hot anions from pairing. r²SCAN then aged each by keeping whichever of over 100 local disturbances lowered it, and r²SCAN+rVV10 relaxed it to zero stress. Plain r²SCAN then relaxed its atoms once more. Each site is a random Hf atom of a cell. The film only relaxes about the defect, and isn't melted or annealed with it, so an impurity that was there during growth may be bonded otherwise. Our plane-wave PAW DFT code relaxed each charge at fixed volume and spin, first in r²SCAN (500 eV) from distorted starts and from the neighbouring charges' structures, and then in HSE06 (450 eV) from the best of those, at Γ. Spin–orbit coupling and zero-point motion are left out. Charged cells have Kumagai and Oba's correction, and vertical levels that of Gake et al., both in our own code, with the film's dielectric constants from perturbation theory in r²SCAN, at Γ in one to three of its cells.", "known_error": "In our tests, mostly on vacancies, H and main-group guests in oxides and nitrides, a site's thermodynamic level in HSE06 moved by 0.05 eV in VASP at the same structures (root mean square), by 0.2 in a cell four times as large, and by 0.2 with 60% more starts, which moved a mean of six sites by 0.1. Most hardly moved, and a few by 1 eV or more. Those starts moved HSE06's vertical levels by 0.4 eV, and formation energies in both HSE06 and r²SCAN by 0.2, apart from two sites in Si₃N₄. Where we compared them, HSE06's gaps of such cells lay from about 1.5 eV under measured ones (SiO₂ and AlN) to about 1 over (Nb₂O₅), so whether a level near an edge is in a real film's gap isn't settled.", "check_against_measurements": "In HSE06, eleven vertical levels in amorphous oxides were 0.9 eV from measured absorption, photoemission and detrapping energies (root mean square), which misses our bar of 0.6, though an absorption also has the attraction that these leave out. The error in a change was 1.2 eV, against 2.1 for predicting none. HSE06's thermodynamic levels in two silicate glasses failed against redox potentials in melts: under 80% of pairs were in order, and changes were worse than predicting none. A melt compensates each charge and these cells don't, and the errors follow the defect's charge, by about 1 eV for each unit.", "definitions": "A level is the Fermi level at which two relaxed charges are equal in energy, whatever barrier lies between them. A vertical level keeps the atoms of its first charge, and has no attraction between electron and hole. Each method's edges are its own highest filled and lowest empty levels of the same cell with nothing added. They can be tail states, and they and the film's own traps can lie on the miscoordinated atoms that a fast quench leaves. U is the level at which a charge gains an electron less that at which it loses one. It is given only at sites where every carrier is on or beside the defect, and the spin on the Ca changes in both steps with no bond between anions made or broken, so its mean needn't be the difference of the mean levels. A carrier counts as spread if under about half of it lies in a sphere of 15 atoms' volume. So small a cell can't hold a shallow, hydrogen-like state. A state with no unpaired electron is spin-restricted. Each method has its own state of each charge, which is the lowest that it found, except that one with a spread carrier has to be 0.7 eV lower to count, and one with a carrier trapped elsewhere 0.5 eV. Charges that weren't tried can be lower, as the film itself can trap further carriers. A bond is any contact within 0.45 Å of the covalent radii's sum that no third atom bridges at over 80°. Formation energies have the Fermi level at the method's own valence edge, and exchange atoms with fcc Ca and hcp Hf. They leave out what the glass itself gained, where undoing the defect shows a gain. If the Ca held all the change, its formal valence would be the charge plus 4. An atom's spin or share is that in its Voronoi cell.", "charges_tried": ["0", "−1", "−2"], "site": "3 of 6", "place_angstrom": [4.31, 5.18, 5.21], "bonds_of_the_Hf_that_was_there_in_r2scan": "O at 2.00, O at 2.07, O at 2.12, O at 2.12, O at 2.15, O at 2.24, O at 2.31 Å", "the_host_cells_atoms_by_number_of_bonds_in_r2scan": {"Hf": {"5": 1, "6": 13, "7": 21, "8": 1}, "O": {"2": 1, "3": 49, "4": 21, "5": 1}}, "structure_before_relaxing_made_from_the_r2scan_host": {"lattice_angstrom": [[10.938, -0.028, -0.03], [-0.025, 11.198, -0.152], [-0.032, -0.155, 10.97]], "positions_angstrom": {"Hf1": [6.68, 6.66, 3.52], "Hf2": [5.98, 1.16, 1.39], "Hf3": [10.53, 9.28, 6.73], "Hf4": [8.79, 0.35, 9.76], "Hf5": [5.12, 8.15, 1.07], "Hf6": [5.06, 5.29, 9.14], "Hf7": [2.03, 9.23, 1.51], "Hf8": [10.78, 1.2, 7.3], "Hf9": [0.88, 11.02, 4.26], "Hf10": [2.1, 4.07, 8.31], "Hf11": [7.64, 8.37, 9.2], "Hf12": [6.44, 10.15, 6.79], "Hf13": [2.28, 2.23, 1.56], "Hf14": [10.41, 8.07, 0.11], "Hf15": [1.04, 5.84, 5.53], "Hf16": [5.57, 2.1, 8.78], "Hf17": [10.15, 6.3, 8.27], "Hf18": [4.87, 4.41, 1.29], "Hf19": [6.79, 6.37, 6.71], "Hf20": [10.22, 4.42, 2.96], "Hf21": [9.7, 7.99, 3.35], "Hf22": [2.2, 5.89, 10.92], "Hf23": [1.15, -0.02, 10.28], "Hf24": [4.48, 10.11, 9.85], "Hf25": [7.17, 3.62, 3.73], "Hf26": [3.73, 8.35, 4.34], "Hf27": [1.99, 2.65, 5.27], "Hf28": [8.8, 1.16, 4.87], "Hf29": [8.14, 5.59, 0.51], "Hf30": [3.17, 10.43, 6.83], "Hf31": [6.45, 10.24, 3.34], "Hf32": [9.12, 10.87, 1.59], "Hf33": [5.0, 1.33, 5.14], "Hf34": [8.44, 3.49, 8.12], "Hf35": [10.64, 3.07, 10.77], "O36": [4.13, 3.11, 4.81], "O37": [10.12, 0.3, 3.44], "O38": [2.72, 10.81, 8.86], "O39": [5.93, 8.7, 10.24], "O40": [3.45, 8.84, 10.97], "O41": [2.77, 8.72, 6.07], "O42": [6.44, 3.84, 8.11], "O43": [6.55, 6.6, 8.76], "O44": [6.88, 2.2, 5.1], "O45": [9.47, 10.98, 6.2], "O46": [2.85, 4.48, 1.15], "O47": [9.28, 4.02, 1.08], "O48": [10.67, 6.25, 3.95], "O49": [9.57, 6.83, 1.56], "O50": [7.49, 10.39, 8.51], "O51": [5.23, 0.78, 10.31], "O52": [7.72, 0.53, 11.42], "O53": [2.3, 9.81, 3.5], "O54": [0.19, 7.32, 6.65], "O55": [2.79, 6.46, 4.64], "O56": [10.61, 10.83, 8.56], "O57": [3.47, 7.97, 2.3], "O58": [5.57, 10.28, 1.34], "O59": [8.95, 9.64, -0.3], "O60": [5.37, 0.91, 7.2], "O61": [8.14, 7.46, 4.57], "O62": [7.1, 8.33, 7.02], "O63": [10.7, 9.17, 4.68], "O64": [1.09, 4.36, 10.06], "O65": [9.1, 3.02, 3.86], "O66": [0.47, 6.8, 9.77], "O67": [8.19, 9.33, 2.62], "O68": [4.89, 10.07, 5.2], "O69": [5.29, 7.09, 5.11], "O70": [1.27, 7.32, 1.15], "O71": [0.41, 4.92, 7.39], "O72": [1.51, 1.97, 10.61], "O73": [8.54, 5.43, 7.22], "O74": [4.37, 6.29, 0.14], "O75": [7.69, 0.67, 2.88], "O76": [10.01, 2.09, 9.04], "O77": [4.01, 3.38, 8.98], "O78": [9.32, 4.5, 9.63], "O79": [0.77, 4.07, 4.46], "O80": [5.13, 5.16, 3.13], "O81": [9.46, 8.28, 8.15], "O82": [4.26, 2.41, 1.27], "O83": [7.54, 1.86, 9.11], "O84": [6.68, 6.8, 1.4], "O85": [0.9, 9.48, -0.3], "O86": [7.26, 10.9, 5.1], "O87": [6.61, 5.03, 5.09], "O88": [9.15, 2.34, 6.62], "O89": [2.61, 4.49, 6.27], "O90": [5.66, 8.41, 3.12], "O91": [1.95, 1.58, 3.46], "O92": [3.05, 0.81, 5.67], "O93": [2.23, 11.33, 0.97], "O94": [5.2, 0.71, 3.31], "O95": [0.23, 1.56, 5.35], "O96": [3.02, 5.78, 8.99], "O97": [1.09, 10.68, 6.47], "O98": [4.92, 5.58, 7.08], "O99": [10.31, 0.84, 0.31], "O100": [0.56, 3.38, 1.78], "O101": [10.72, 9.29, 1.93], "O102": [6.3, 4.62, -0.23], "O103": [8.11, 5.24, 2.87], "O104": [4.79, 9.66, 7.92], "O105": [6.48, 3.09, 1.97], "O106": [8.74, 6.89, 10.13], "O107": [1.59, 2.31, 7.4], "Ca108": [4.31, 5.18, 5.21]}}, "gap_in_hse06_ev": 5.76, "gap_in_r2scan_ev": 4.62, "levels": [{"charges": "0/−1", "above_valence_edge_in_hse06_ev": 1.8, "below_conduction_edge_in_hse06_ev": 3.96, "above_valence_edge_in_r2scan_ev": 0.8, "notes_on_hse06": ["Here the spin changes on the atoms beside the Ca, and hardly on the Ca itself."]}, {"charges": "−1/−2", "above_valence_edge_in_hse06_ev": 1.2, "below_conduction_edge_in_hse06_ev": 4.56, "above_valence_edge_in_r2scan_ev": 0.52, "notes_on_hse06": ["Here the spin changes on the atoms beside the Ca, and hardly on the Ca itself."]}, {"charges": "0/−2", "above_valence_edge_in_hse06_ev": 1.5, "below_conduction_edge_in_hse06_ev": 4.26, "above_valence_edge_in_r2scan_ev": 0.66}], "vertical_levels": [{"from_charge": "−1", "to_charge": "−2", "above_valence_edge_in_hse06_ev": 2.93, "below_conduction_edge_in_hse06_ev": 2.83}], "states_in_hse06": [{"charge": "0", "unpaired_electrons": 0, "carriers": "on or beside the defect", "lowest_of_the_charges_tried_at_fermi_levels": "below 1.50 eV", "formation_energy_in_r2scan_ev": 5.7, "bonds_of_the_added_Ca": "O at 2.22, O at 2.22, O at 2.28, O at 2.31, O at 2.32, O at 2.40, O at 2.54 Å", "new_bonds_between_anions": ["O42–O98 at 1.44 Å"], "other_minima": [{"uncorrected_energy_over_this_in_hse06_ev": 0.69, "unpaired_electrons": 2, "carriers": "some trapped elsewhere in the film"}], "unpaired_electrons_tried_in_either_method": [0, 2], "starts": {"HSE06": 3, "r²SCAN": 19}, "largest_force_ev_per_angstrom": 0.018, "relaxed_positions_of_atoms_that_moved_over_0.15_angstrom": {"Hf6": [5.09, 5.42, 9.24], "Hf19": [6.96, 6.52, 6.51], "O36": [3.97, 2.9, 4.67], "O42": [6.33, 3.87, 7.87], "O43": [6.42, 6.73, 8.54], "O55": [2.65, 6.56, 4.62], "O62": [7.31, 8.47, 7.0], "O69": [5.35, 7.09, 5.28], "O80": [5.33, 5.06, 3.03], "O81": [9.55, 8.32, 8.27], "O83": [7.44, 2.06, 9.08], "O87": [6.88, 5.1, 5.0], "O98": [5.52, 4.83, 7.19], "Ca108": [4.34, 5.05, 5.11]}}, {"charge": "−1", "unpaired_electrons": 1, "carriers": "on or beside the defect", "formation_energy_in_r2scan_ev": 6.5, "correction_included_in_hse06_ev": 0.26, "bonds_of_the_added_Ca": "O at 2.23, O at 2.23, O at 2.25, O at 2.29, O at 2.29, O at 2.31, O at 2.56 Å", "atoms_with_most_spin": [{"atom": "O98", "spin": 0.67, "from_the_added_atom_angstrom": 2.3, "bonds": "Hf at 2.10, Hf at 2.10, Ca at 2.25 Å"}, {"atom": "O42", "spin": 0.27, "from_the_added_atom_angstrom": 3.9, "bonds": "Hf at 2.08, Hf at 2.11, Hf at 2.27 Å"}], "other_minima": [{"uncorrected_energy_over_this_in_hse06_ev": 0.21, "unpaired_electrons": 1, "carriers": "some trapped elsewhere in the film"}], "unpaired_electrons_tried_in_either_method": [1], "starts": {"HSE06": 3, "r²SCAN": 13}, "largest_force_ev_per_angstrom": 0.025, "relaxed_positions_of_atoms_that_moved_over_0.15_angstrom": {"O36": [3.97, 2.91, 4.67], "O55": [2.61, 6.6, 4.61], "O80": [5.35, 5.06, 3.02], "O87": [6.83, 5.1, 5.05], "O98": [5.07, 5.3, 7.13], "Ca108": [4.27, 5.08, 5.04]}}, {"charge": "−2", "unpaired_electrons": 0, "lowest_of_the_charges_tried_at_fermi_levels": "above 1.50 eV", "formation_energy_in_r2scan_ev": 7.01, "correction_included_in_hse06_ev": 0.68, "bonds_of_the_added_Ca": "O at 2.22, O at 2.23, O at 2.26, O at 2.29, O at 2.32, O at 2.36, O at 2.52 Å", "unpaired_electrons_tried_in_either_method": [0], "starts": {"HSE06": 2, "r²SCAN": 9}, "largest_force_ev_per_angstrom": 0.041, "relaxed_positions_of_atoms_that_moved_over_0.15_angstrom": {"O36": [3.99, 2.92, 4.72], "O55": [2.61, 6.6, 4.62], "O80": [5.35, 5.06, 3.04], "O87": [6.8, 5.11, 5.09], "O98": [4.91, 5.68, 7.2]}}]}